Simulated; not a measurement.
{"material": "amorphous Al₀.₉B₀.₁O₁.₂₉N₀.₁₄ on GaN", "family": "amorphous insulators on GaN and silicon carbide", "design": {"channel": "GaN", "host": "Al", "guest": "B", "share": 0.1, "nitrogen": 0.1}, "what": "one periodic stack of amorphous Al₀.₉B₀.₁O₁.₂₉N₀.₁₄ and GaN(0001), with two interfaces", "formula": "Al50Ga120B5H18N129O78", "method": "Quenched from the melt with the learned potential PET-MAD, and partly relaxed in r²SCAN with the channel's inner planes held. The barriers use this stack's line-up, HSE06 edges for the channel, and dielectric-dependent PBE0 edges for the vibrating glass. The channel is two mirrored halves, whose backs are capped with hydrogen and face each other across a gap.", "check_against_measurements": {"summary": "Barriers for holes were compared with 18 photoemission values from three groups, mostly of simple oxides on GaN. A change of insulator within one group's values was 0.63 eV off, against 1.03 eV for predicting no change, but among the metal oxides alone it was hardly better than predicting no change. Barriers for electrons failed the same check (1.6 eV off, no better than no change), and oxynitrides, the interface's own dipole and the other properties are unchecked.", "properties": {"barrier for holes": {"bar": "missed, with an error in a change of 0.63 eV, where 0.5 was allowed and predicting no change gives 1.03", "least_change_taken_as_resolved": "0.65 eV"}}, "failed": {"barrier for electrons": "an error in a change of 1.63 eV, against a bar of 0.50 and 1.60 for predicting no change"}}, "known_limit": "Against 12 measured cases on GaN and SiC, ten of this method's conduction edges were within about 0.8 eV, as often high as low. MgO's was about 3 eV too low, and that of an oxide of Al and Ti 1.5 eV too high. So a change in the barrier for electrons between insulators was no better than predicting none.", "caveats": ["By our own rule, a cell is partly crystallised if its cations' strongest Bragg peak is over half a perfect crystal's. Glassy ones have 0.15 to 0.4 of it, and some lie between.", "The hybrid's gaps of these glasses can miss those of real films by about 2 eV either way. Silica's is 9.9 eV against a measured 8.9 (Afanas'ev and Stesmans, 2000), and MgO's barriers on GaN are 2.3 eV for holes and 0.1 for electrons, against a measured 1.2 and 2.8 (Supardan and colleagues, 2019)."], "against_photoemission": "This very pair wasn't compared. In the check's Al₂O₃ on GaN, the insulator's conduction edge over the channel's valence edge is 0.13 eV above the median of 3 series of measurements (whose values span 0.8 eV), and the barrier for holes is within 0.1 eV of the median of 2 series of measurements (whose values span 0.8 eV). Nitrogen moves the valence edge, and this design may miss by another amount.", "quench_ps": 13.8, "partly_crystallised": false, "strongest_bragg_peak_of_the_cations": 0.174, "barriers_ev": {"electrons": 2.669, "holes": 0.94}, "r2scan_gap_at_one_k_point_ev": 1.161, "largest_force_left_ev_angstrom": 0.11, "structure_from_learned_potential": {"lattice_angstrom": [[9.567, 5.524, 0.0], [-9.567, 5.524, 0.0], [0.0, 0.0, 45.429]], "sites_fractional": [["Ga", 0.9982, 0.507, 0.6187], ["Ga", 0.1672, 0.8366, 0.6188], ["Ga", 0.0056, 0.0065, 0.6195], ["Ga", 0.1677, 0.3382, 0.6179], ["Ga", 0.3247, 0.6632, 0.6191], ["Ga", 0.3334, 0.1657, 0.6158], ["Ga", 0.497, 0.4985, 0.6123], ["Ga", 0.6661, 0.829, 0.612], ["Ga", 0.5051, 0.0, 0.6183], ["Ga", 0.6699, 0.336, 0.6164], ["Ga", 0.8294, 0.6637, 0.6172], ["Ga", 0.8404, 0.1682, 0.6168], ["N", 0.1651, 0.6723, 0.6032], ["N", 0.337, 0.9994, 0.6044], ["N", 0.1689, 0.171, 0.6034], ["N", 0.3303, 0.5022, 0.6028], ["N", 0.4955, 0.8297, 0.6037], ["N", 0.4998, 0.33, 0.6022], ["N", 0.6667, 0.664, 0.6009], ["N", 0.8375, 0.9997, 0.6027], ["N", 0.6709, 0.1677, 0.6044], ["N", 0.8319, 0.5016, 0.6022], ["N", 0.9991, 0.8357, 0.6058], ["N", 0.0002, 0.3379, 0.6037], ["Ga", 0.1663, 0.6674, 0.5607], ["Ga", 0.3337, 0.9991, 0.5607], ["Ga", 0.1666, 0.1675, 0.5604], ["Ga", 0.3316, 0.5006, 0.56], ["Ga", 0.4975, 0.8322, 0.5604], ["Ga", 0.5002, 0.3321, 0.5595], ["Ga", 0.6676, 0.6661, 0.5587], ["Ga", 0.8354, 0.001, 0.5598], ["Ga", 0.6673, 0.1667, 0.5606], ["Ga", 0.8338, 0.5003, 0.56], ["Ga", 0.0002, 0.8339, 0.5613], ["Ga", 0.0001, 0.3346, 0.5607], ["N", 0.0, 0.5, 0.5464], ["N", 0.1667, 0.8333, 0.5464], ["N", 0.0, 0.0, 0.5464], ["N", 0.1667, 0.3333, 0.5464], ["N", 0.3333, 0.6667, 0.5464], ["N", 0.3333, 0.1667, 0.5464], ["N", 0.5, 0.5, 0.5464], ["N", 0.6667, 0.8333, 0.5464], ["N", 0.5, 0.0, 0.5464], ["N", 0.6667, 0.3333, 0.5464], ["N", 0.8333, 0.6667, 0.5464], ["N", 0.8333, 0.1667, 0.5464], ["Ga", 0.0, 0.5, 0.5033], ["Ga", 0.1667, 0.8333, 0.5033], ["Ga", 0.0, 0.0, 0.5033], ["Ga", 0.1667, 0.3333, 0.5033], ["Ga", 0.3333, 0.6667, 0.5033], ["Ga", 0.3333, 0.1667, 0.5033], ["Ga", 0.5, 0.5, 0.5033], ["Ga", 0.6667, 0.8333, 0.5033], ["Ga", 0.5, 0.0, 0.5033], ["Ga", 0.6667, 0.3333, 0.5033], ["Ga", 0.8333, 0.6667, 0.5033], ["Ga", 0.8333, 0.1667, 0.5033], ["N", 0.1667, 0.6667, 0.4892], ["N", 0.3333, 1.0, 0.4892], ["N", 0.1667, 0.1667, 0.4892], ["N", 0.3333, 0.5, 0.4892], ["N", 0.5, 0.8333, 0.4892], ["N", 0.5, 0.3333, 0.4892], ["N", 0.6667, 0.6667, 0.4892], ["N", 0.8333, 1.0, 0.4892], ["N", 0.6667, 0.1667, 0.4892], ["N", 0.8333, 0.5, 0.4892], ["N", 0.0, 0.8333, 0.4892], ["N", 1.0, 0.3333, 0.4892], ["Ga", 0.1667, 0.6667, 0.4461], ["Ga", 0.3333, 1.0, 0.4461], ["Ga", 0.1667, 0.1667, 0.4461], ["Ga", 0.3333, 0.5, 0.4461], ["Ga", 0.5, 0.8333, 0.4461], ["Ga", 0.5, 0.3333, 0.4461], ["Ga", 0.6667, 0.6667, 0.4461], ["Ga", 0.8333, 1.0, 0.4461], ["Ga", 0.6667, 0.1667, 0.4461], ["Ga", 0.8333, 0.5, 0.4461], ["Ga", 0.0, 0.8333, 0.4461], ["Ga", 1.0, 0.3333, 0.4461], ["N", 0.0, 0.5, 0.432], ["N", 0.1667, 0.8333, 0.432], ["N", 0.0, 0.0, 0.432], ["N", 0.1667, 0.3333, 0.432], ["N", 0.3333, 0.6667, 0.432], ["N", 0.3333, 0.1667, 0.432], ["N", 0.5, 0.5, 0.432], ["N", 0.6667, 0.8333, 0.432], ["N", 0.5, 0.0, 0.432], ["N", 0.6667, 0.3333, 0.432], ["N", 0.8333, 0.6667, 0.432], ["N", 0.8333, 0.1667, 0.432], ["Ga", 0.0, 0.5, 0.3889], ["Ga", 0.1667, 0.8333, 0.3889], ["Ga", 0.0, 0.0, 0.3889], ["Ga", 0.1667, 0.3333, 0.3889], ["Ga", 0.3333, 0.6667, 0.3889], ["Ga", 0.3333, 0.1667, 0.3889], ["Ga", 0.5, 0.5, 0.3889], ["Ga", 0.6667, 0.8333, 0.3889], ["Ga", 0.5, 0.0, 0.3889], ["Ga", 0.6667, 0.3333, 0.3889], ["Ga", 0.8333, 0.6667, 0.3889], ["Ga", 0.8333, 0.1667, 0.3889], ["N", 0.1667, 0.6667, 0.3748], ["N", 0.3333, 1.0, 0.3748], ["N", 0.1667, 0.1667, 0.3748], ["N", 0.3333, 0.5, 0.3748], ["N", 0.5, 0.8333, 0.3748], ["N", 0.5, 0.3333, 0.3748], ["N", 0.6667, 0.6667, 0.3748], ["N", 0.8333, 1.0, 0.3748], ["N", 0.6667, 0.1667, 0.3748], ["N", 0.8333, 0.5, 0.3748], ["N", 0.0, 0.8333, 0.3748], ["N", 1.0, 0.3333, 0.3748], ["H", 0.3333, 1.0, 0.3524], ["H", 0.1667, 0.1667, 0.3524], ["H", 0.3333, 0.5, 0.3524], ["H", 0.5, 0.8333, 0.3524], ["H", 0.6667, 0.6667, 0.3524], ["H", 0.6667, 0.1667, 0.3524], ["H", 0.8333, 0.5, 0.3524], ["H", 0.0, 0.8333, 0.3524], ["H", 1.0, 0.3333, 0.3524], ["Ga", 0.0003, 0.5041, 0.0007], ["Ga", 0.1717, 0.8358, 0.0009], ["Ga", 0.0051, 0.0037, 0.0004], ["Ga", 0.1739, 0.3343, 0.0016], ["Ga", 0.334, 0.6618, 0.0014], ["Ga", 0.3399, 0.1676, 0.0002], ["Ga", 0.5106, 0.5169, 0.9962], ["Ga", 0.6755, 0.8377, 0.0009], ["Ga", 0.5037, 0.0001, 0.0017], ["Ga", 0.6734, 0.3348, 0.0003], ["Ga", 0.8369, 0.6713, 0.0022], ["Ga", 0.8302, 0.1671, 0.9956], ["N", 0.1688, 0.6688, 0.0149], ["N", 0.3378, 0.0015, 0.0148], ["N", 0.1721, 0.1661, 0.0145], ["N", 0.3377, 0.4996, 0.0154], ["N", 0.5029, 0.8316, 0.0134], ["N", 0.5053, 0.3407, 0.0111], ["N", 0.6725, 0.673, 0.0155], ["N", 0.8408, 0.0092, 0.0136], ["N", 0.6694, 0.1669, 0.0143], ["N", 0.8359, 0.5024, 0.0157], ["N", 0.0071, 0.839, 0.014], ["N", 0.0007, 0.3334, 0.0111], ["Ga", 0.1668, 0.6668, 0.0575], ["Ga", 0.3338, 0.0003, 0.0576], ["Ga", 0.1673, 0.1662, 0.0574], ["Ga", 0.3347, 0.5, 0.0574], ["Ga", 0.5004, 0.8327, 0.0571], ["Ga", 0.501, 0.3356, 0.0558], ["Ga", 0.6664, 0.6667, 0.0575], ["Ga", 0.8346, 0.0021, 0.0567], ["Ga", 0.6679, 0.1672, 0.0571], ["Ga", 0.8336, 0.5002, 0.0578], ["Ga", 0.001, 0.8342, 0.0573], ["Ga", 0.9992, 0.3326, 0.0561], ["N", 0.0, 0.5, 0.0713], ["N", 0.1667, 0.8333, 0.0713], ["N", 0.0, 0.0, 0.0713], ["N", 0.1667, 0.3333, 0.0713], ["N", 0.3333, 0.6667, 0.0713], ["N", 0.3333, 0.1667, 0.0713], ["N", 0.5, 0.5, 0.0713], ["N", 0.6667, 0.8333, 0.0713], ["N", 0.5, 0.0, 0.0713], ["N", 0.6667, 0.3333, 0.0713], ["N", 0.8333, 0.6667, 0.0713], ["N", 0.8333, 0.1667, 0.0713], ["Ga", 0.0, 0.5, 0.1143], ["Ga", 0.1667, 0.8333, 0.1143], ["Ga", 0.0, 0.0, 0.1143], ["Ga", 0.1667, 0.3333, 0.1143], ["Ga", 0.3333, 0.6667, 0.1143], ["Ga", 0.3333, 0.1667, 0.1143], ["Ga", 0.5, 0.5, 0.1143], ["Ga", 0.6667, 0.8333, 0.1143], ["Ga", 0.5, 0.0, 0.1143], ["Ga", 0.6667, 0.3333, 0.1143], ["Ga", 0.8333, 0.6667, 0.1143], ["Ga", 0.8333, 0.1667, 0.1143], ["N", 0.1667, 0.6667, 0.1284], ["N", 0.3333, 1.0, 0.1284], ["N", 0.1667, 0.1667, 0.1284], ["N", 0.3333, 0.5, 0.1284], ["N", 0.5, 0.8333, 0.1284], ["N", 0.5, 0.3333, 0.1284], ["N", 0.6667, 0.6667, 0.1284], ["N", 0.8333, 1.0, 0.1284], ["N", 0.6667, 0.1667, 0.1284], ["N", 0.8333, 0.5, 0.1284], ["N", 0.0, 0.8333, 0.1284], ["N", 1.0, 0.3333, 0.1284], ["Ga", 0.1667, 0.6667, 0.1715], ["Ga", 0.3333, 1.0, 0.1715], ["Ga", 0.1667, 0.1667, 0.1715], ["Ga", 0.3333, 0.5, 0.1715], ["Ga", 0.5, 0.8333, 0.1715], ["Ga", 0.5, 0.3333, 0.1715], ["Ga", 0.6667, 0.6667, 0.1715], ["Ga", 0.8333, 1.0, 0.1715], ["Ga", 0.6667, 0.1667, 0.1715], ["Ga", 0.8333, 0.5, 0.1715], ["Ga", 0.0, 0.8333, 0.1715], ["Ga", 1.0, 0.3333, 0.1715], ["N", 0.0, 0.5, 0.1856], ["N", 0.1667, 0.8333, 0.1856], ["N", 0.0, 0.0, 0.1856], ["N", 0.1667, 0.3333, 0.1856], ["N", 0.3333, 0.6667, 0.1856], ["N", 0.3333, 0.1667, 0.1856], ["N", 0.5, 0.5, 0.1856], ["N", 0.6667, 0.8333, 0.1856], ["N", 0.5, 0.0, 0.1856], ["N", 0.6667, 0.3333, 0.1856], ["N", 0.8333, 0.6667, 0.1856], ["N", 0.8333, 0.1667, 0.1856], ["Ga", 0.0, 0.5, 0.2287], ["Ga", 0.1667, 0.8333, 0.2287], ["Ga", 0.0, 0.0, 0.2287], ["Ga", 0.1667, 0.3333, 0.2287], ["Ga", 0.3333, 0.6667, 0.2287], ["Ga", 0.3333, 0.1667, 0.2287], ["Ga", 0.5, 0.5, 0.2287], ["Ga", 0.6667, 0.8333, 0.2287], ["Ga", 0.5, 0.0, 0.2287], ["Ga", 0.6667, 0.3333, 0.2287], ["Ga", 0.8333, 0.6667, 0.2287], ["Ga", 0.8333, 0.1667, 0.2287], ["N", 0.1667, 0.6667, 0.2428], ["N", 0.3333, 1.0, 0.2428], ["N", 0.1667, 0.1667, 0.2428], ["N", 0.3333, 0.5, 0.2428], ["N", 0.5, 0.8333, 0.2428], ["N", 0.5, 0.3333, 0.2428], ["N", 0.6667, 0.6667, 0.2428], ["N", 0.8333, 1.0, 0.2428], ["N", 0.6667, 0.1667, 0.2428], ["N", 0.8333, 0.5, 0.2428], ["N", 0.0, 0.8333, 0.2428], ["N", 1.0, 0.3333, 0.2428], ["H", 0.3333, 1.0, 0.2652], ["H", 0.1667, 0.1667, 0.2652], ["H", 0.3333, 0.5, 0.2652], ["H", 0.5, 0.8333, 0.2652], ["H", 0.6667, 0.6667, 0.2652], ["H", 0.6667, 0.1667, 0.2652], ["H", 0.8333, 0.5, 0.2652], ["H", 0.0, 0.8333, 0.2652], ["H", 1.0, 0.3333, 0.2652], ["O", 0.262, 0.1284, 0.7133], ["Al", 0.6689, 0.8089, 0.7212], ["Al", 0.1573, 0.4328, 0.7911], ["Al", 0.2709, 0.2436, 0.7807], ["N", 0.3676, 0.1783, 0.802], ["O", 0.1405, 0.4364, 0.8592], ["O", 0.9747, 0.3457, 0.912], ["O", 0.8223, 0.2243, 0.7502], ["Al", 0.507, 0.1011, 0.8801], ["Al", 0.4685, 0.7151, 0.7767], ["O", 0.9576, 0.5859, 0.7641], ["O", 0.9941, 0.5443, 0.9597], ["N", 0.1008, 0.8945, 0.8107], ["O", 0.1863, 0.8696, 0.6613], ["B", 0.7324, 0.1199, 0.8486], ["Al", 0.4959, 0.3387, 0.6675], ["O", 0.924, 0.8016, 0.7665], ["O", 0.5596, 0.6503, 0.7022], ["N", 0.5061, 0.5814, 0.9586], ["B", 0.9353, 0.8113, 0.7096], ["O", 0.7012, 0.6819, 0.8078], ["O", 0.4697, 0.3748, 0.9088], ["O", 0.984, 0.306, 0.6981], ["O", 0.5991, 0.1267, 0.7901], ["Al", 0.0665, 0.7579, 0.7801], ["O", 0.5667, 0.3977, 0.8198], ["Al", 0.7406, 0.6952, 0.7692], ["N", 0.7274, 0.8601, 0.8584], ["O", 0.7172, 0.882, 0.9607], ["Al", 0.3458, 0.9876, 0.9436], ["O", 0.1247, 0.085, 0.7607], ["N", 0.5555, 0.8447, 0.914], ["Al", 0.4841, 0.505, 0.7308], ["O", 0.8919, 0.05, 0.9082], ["Al", 0.7969, 0.2326, 0.7913], ["O", 0.4111, 0.8225, 0.7579], ["Al", 0.9332, 0.5057, 0.8015], ["N", 0.5855, 0.0233, 0.8551], ["O", 0.8133, 0.4236, 0.711], ["O", 0.8318, 0.6712, 0.9626], ["O", 0.7881, 0.1525, 0.9548], ["B", 0.3429, 0.3072, 0.8954], ["O", 0.068, 0.9296, 0.7129], ["O", 0.2186, 0.323, 0.9622], ["O", 0.2243, 0.203, 0.908], ["O", 0.6616, 0.3561, 0.6574], ["Al", 0.5094, 0.9857, 0.6966], ["Al", 0.1843, 0.3143, 0.8473], ["O", 0.0373, 0.1573, 0.86], ["O", 0.143, 0.3409, 0.6582], ["O", 0.7267, 0.3553, 0.9614], ["Al", 0.7901, 0.2898, 0.9286], ["O", 0.5553, 0.9963, 0.6579], ["O", 0.8825, 0.6011, 0.8285], ["O", 0.1291, 0.3648, 0.7561], ["O", 0.3099, 0.6034, 0.8004], ["Al", 0.698, 0.9702, 0.6677], ["Al", 0.0284, 0.7651, 0.8406], ["Al", 0.7162, 0.8438, 0.8184], ["O", 0.1069, 0.6528, 0.8067], ["O", 0.8532, 0.1156, 0.6568], ["O", 0.0598, 0.0516, 0.6602], ["O", 0.3963, 0.6044, 0.7434], ["Al", 0.2703, 0.7153, 0.8268], ["Al", 0.0962, 0.464, 0.6782], ["O", 0.2041, 0.8306, 0.959], ["Al", 0.7008, 0.2678, 0.731], ["Al", 0.867, 0.9376, 0.9363], ["Al", 0.8238, 0.5032, 0.6748], ["Al", 0.4356, 0.2551, 0.8419], ["Al", 0.1941, 0.0274, 0.6784], ["O", 0.2677, 0.635, 0.658], ["O", 0.2051, 0.3139, 0.8084], ["O", 0.0378, 0.1333, 0.7166], ["Al", 0.1978, 0.7264, 0.6789], ["O", 0.9809, 0.3729, 0.8014], ["O", 0.3603, 0.072, 0.8537], ["O", 0.6593, 0.798, 0.7595], ["O", 0.0231, 0.023, 0.958], ["O", 0.2182, 0.8471, 0.7589], ["O", 0.2822, 0.4769, 0.9097], ["Al", 0.969, 0.5701, 0.7265], ["O", 0.2679, 0.6052, 0.9628], ["O", 0.359, 0.9599, 0.9053], ["O", 0.8242, 0.8302, 0.7064], ["N", 0.3584, 0.8906, 0.8056], ["O", 0.7838, 0.4534, 0.9125], ["O", 0.3866, 0.7529, 0.861], ["Al", 0.7056, 0.5535, 0.8308], ["Al", 0.2852, 0.7955, 0.8857], ["Al", 0.1404, 0.4813, 0.8958], ["O", 0.5042, 0.4934, 0.6526], ["O", 0.3113, 0.1182, 0.9588], ["O", 0.6335, 0.1476, 0.9125], ["Al", 0.3095, 0.6949, 0.7288], ["O", 0.6397, 0.5541, 0.7492], ["O", 0.6487, 0.9463, 0.7051], ["Al", 0.7781, 0.7523, 0.8801], ["O", 0.172, 0.7649, 0.8563], ["B", 0.3295, 0.8613, 0.7745], ["O", 0.9333, 0.6872, 0.706], ["O", 0.3545, 0.8325, 0.7014], ["Al", 0.6396, 0.6514, 0.6692], ["O", 0.7681, 0.1044, 0.8198], ["O", 0.3507, 0.1715, 0.6574], ["O", 0.5467, 0.1462, 0.7097], ["O", 0.9521, 0.8399, 0.8648], ["O", 0.3711, 0.3393, 0.7509], ["O", 0.7856, 0.6337, 0.6578], ["O", 0.4965, 0.382, 0.7035], ["N", 0.1364, 0.5953, 0.7109], ["Al", 0.6055, 0.7352, 0.9361], ["Al", 0.5498, 0.9861, 0.8141], ["Al", 0.9261, 0.9818, 0.8518], ["O", 0.7694, 0.7692, 0.9177], ["Al", 0.9917, 0.2596, 0.7344], ["O", 0.1705, 0.6516, 0.9085], ["Al", 0.4346, 0.2427, 0.7288], ["O", 0.8242, 0.2139, 0.8669], ["O", 0.6716, 0.8126, 0.653], ["O", 0.5735, 0.28, 0.869], ["Al", 0.1615, 0.6617, 0.9468], ["Al", 0.0189, 0.1819, 0.6777], ["O", 0.4936, 0.9968, 0.9608], ["N", 0.9886, 0.5289, 0.659], ["Al", 0.5684, 0.8608, 0.8738], ["O", 0.8974, 0.9682, 0.8119], ["Al", 0.3282, 0.4943, 0.9457], ["Al", 0.628, 0.0093, 0.9356], ["Al", 0.1886, 0.1663, 0.9448], ["Al", 0.0125, 0.9567, 0.7872], ["Al", 0.8297, 0.5292, 0.9481], ["Al", 0.2882, 0.003, 0.8184], ["O", 0.5774, 0.2856, 0.7524], ["O", 0.7599, 0.3721, 0.7959], ["O", 0.6877, 0.5748, 0.8695], ["O", 0.3362, 0.3184, 0.8632], ["Al", 0.632, 0.4221, 0.8926], ["B", 0.1197, 0.0712, 0.7276], ["Al", 0.5696, 0.2766, 0.791], ["Al", 0.9454, 0.2012, 0.8885], ["O", 0.5644, 0.8345, 0.8063]]}, "structure_after_r2scan": {"lattice_angstrom": [[9.567, 5.524, 0.0], [-9.567, 5.524, 0.0], [0.0, 0.0, 45.429]], "sites_fractional": [["Ga", 0.9966, 0.5052, 0.619], ["Ga", 0.1659, 0.8346, 0.6192], ["Ga", 0.004, 0.005, 0.6198], ["Ga", 0.1661, 0.3369, 0.6184], ["Ga", 0.3235, 0.6625, 0.6193], ["Ga", 0.3319, 0.1644, 0.6164], ["Ga", 0.4961, 0.4976, 0.6131], ["Ga", 0.6649, 0.8274, 0.6124], ["Ga", 0.5036, 0.9983, 0.6185], ["Ga", 0.6684, 0.3349, 0.617], ["Ga", 0.828, 0.6623, 0.6177], ["Ga", 0.8385, 0.1661, 0.6171], ["N", 0.1637, 0.6709, 0.6031], ["N", 0.3357, 0.9983, 0.6045], ["N", 0.1675, 0.1698, 0.6036], ["N", 0.3294, 0.501, 0.6032], ["N", 0.4949, 0.8287, 0.6036], ["N", 0.4983, 0.3289, 0.6024], ["N", 0.6657, 0.6626, 0.601], ["N", 0.8362, 0.9981, 0.6027], ["N", 0.6696, 0.1666, 0.6046], ["N", 0.8301, 0.5003, 0.6024], ["N", 0.998, 0.8344, 0.6059], ["N", 0.9988, 0.3358, 0.6038], ["Ga", 0.166, 0.6673, 0.5608], ["Ga", 0.3336, 0.9991, 0.5609], ["Ga", 0.1665, 0.1676, 0.5607], ["Ga", 0.3315, 0.5004, 0.5603], ["Ga", 0.4975, 0.8321, 0.5605], ["Ga", 0.5, 0.3321, 0.5598], ["Ga", 0.6675, 0.6659, 0.559], ["Ga", 0.8352, 0.0007, 0.56], ["Ga", 0.6673, 0.1668, 0.5609], ["Ga", 0.8335, 0.5002, 0.5603], ["Ga", 0.9999, 0.8337, 0.5615], ["Ga", 1.0, 0.3343, 0.5609], ["N", 0.0, 0.5, 0.5464], ["N", 0.1667, 0.8333, 0.5464], ["N", 0.0, 0.0, 0.5464], ["N", 0.1667, 0.3333, 0.5464], ["N", 0.3333, 0.6667, 0.5464], ["N", 0.3333, 0.1667, 0.5464], ["N", 0.5, 0.5, 0.5464], ["N", 0.6667, 0.8333, 0.5464], ["N", 0.5, 0.0, 0.5464], ["N", 0.6667, 0.3333, 0.5464], ["N", 0.8333, 0.6667, 0.5464], ["N", 0.8333, 0.1667, 0.5464], ["Ga", 0.0, 0.5, 0.5033], ["Ga", 0.1667, 0.8333, 0.5033], ["Ga", 0.0, 0.0, 0.5033], ["Ga", 0.1667, 0.3333, 0.5033], ["Ga", 0.3333, 0.6667, 0.5033], ["Ga", 0.3333, 0.1667, 0.5033], ["Ga", 0.5, 0.5, 0.5033], ["Ga", 0.6667, 0.8333, 0.5033], ["Ga", 0.5, 0.0, 0.5033], ["Ga", 0.6667, 0.3333, 0.5033], ["Ga", 0.8333, 0.6667, 0.5033], ["Ga", 0.8333, 0.1667, 0.5033], ["N", 0.1667, 0.6667, 0.4892], ["N", 0.3333, 1.0, 0.4892], ["N", 0.1667, 0.1667, 0.4892], ["N", 0.3333, 0.5, 0.4892], ["N", 0.5, 0.8333, 0.4892], ["N", 0.5, 0.3333, 0.4892], ["N", 0.6667, 0.6667, 0.4892], ["N", 0.8333, 1.0, 0.4892], ["N", 0.6667, 0.1667, 0.4892], ["N", 0.8333, 0.5, 0.4892], ["N", 0.0, 0.8333, 0.4892], ["N", 1.0, 0.3333, 0.4892], ["Ga", 0.1667, 0.6667, 0.4461], ["Ga", 0.3333, 1.0, 0.4461], ["Ga", 0.1667, 0.1667, 0.4461], ["Ga", 0.3333, 0.5, 0.4461], ["Ga", 0.5, 0.8333, 0.4461], ["Ga", 0.5, 0.3333, 0.4461], ["Ga", 0.6667, 0.6667, 0.4461], ["Ga", 0.8333, 1.0, 0.4461], ["Ga", 0.6667, 0.1667, 0.4461], ["Ga", 0.8333, 0.5, 0.4461], ["Ga", 0.0, 0.8333, 0.4461], ["Ga", 1.0, 0.3333, 0.4461], ["N", 0.0, 0.5, 0.432], ["N", 0.1667, 0.8333, 0.432], ["N", 0.0, 0.0, 0.432], ["N", 0.1667, 0.3333, 0.432], ["N", 0.3333, 0.6667, 0.432], ["N", 0.3333, 0.1667, 0.432], ["N", 0.5, 0.5, 0.432], ["N", 0.6667, 0.8333, 0.432], ["N", 0.5, 0.0, 0.432], ["N", 0.6667, 0.3333, 0.432], ["N", 0.8333, 0.6667, 0.432], ["N", 0.8333, 0.1667, 0.432], ["Ga", 0.0, 0.5, 0.3889], ["Ga", 0.1667, 0.8333, 0.3889], ["Ga", 0.0, 0.0, 0.3889], ["Ga", 0.1667, 0.3333, 0.3889], ["Ga", 0.3333, 0.6667, 0.3889], ["Ga", 0.3333, 0.1667, 0.3889], ["Ga", 0.5, 0.5, 0.3889], ["Ga", 0.6667, 0.8333, 0.3889], ["Ga", 0.5, 0.0, 0.3889], ["Ga", 0.6667, 0.3333, 0.3889], ["Ga", 0.8333, 0.6667, 0.3889], ["Ga", 0.8333, 0.1667, 0.3889], ["N", 0.1667, 0.6667, 0.3748], ["N", 0.3333, 1.0, 0.3748], ["N", 0.1667, 0.1667, 0.3748], ["N", 0.3333, 0.5, 0.3748], ["N", 0.5, 0.8333, 0.3748], ["N", 0.5, 0.3333, 0.3748], ["N", 0.6667, 0.6667, 0.3748], ["N", 0.8333, 1.0, 0.3748], ["N", 0.6667, 0.1667, 0.3748], ["N", 0.8333, 0.5, 0.3748], ["N", 0.0, 0.8333, 0.3748], ["N", 1.0, 0.3333, 0.3748], ["H", 0.3333, 1.0, 0.3524], ["H", 0.1667, 0.1667, 0.3524], ["H", 0.3333, 0.5, 0.3524], ["H", 0.5, 0.8333, 0.3524], ["H", 0.6667, 0.6667, 0.3524], ["H", 0.6667, 0.1667, 0.3524], ["H", 0.8333, 0.5, 0.3524], ["H", 0.0, 0.8333, 0.3524], ["H", 1.0, 0.3333, 0.3524], ["Ga", 0.9977, 0.5016, 0.0011], ["Ga", 0.1686, 0.8338, 0.0013], ["Ga", 0.0013, 0.0013, 1.0], ["Ga", 0.1709, 0.3321, 0.0018], ["Ga", 0.3323, 0.6605, 0.0018], ["Ga", 0.3364, 0.1655, 0.0001], ["Ga", 0.5088, 0.515, 0.9965], ["Ga", 0.6734, 0.8354, 0.0008], ["Ga", 0.5001, 0.9977, 0.0018], ["Ga", 0.671, 0.3321, 0.0005], ["Ga", 0.8335, 0.6676, 0.0018], ["Ga", 0.8253, 0.1627, 0.9955], ["N", 0.1665, 0.6672, 0.0152], ["N", 0.3347, 0.9999, 0.0149], ["N", 0.1691, 0.1637, 0.0145], ["N", 0.3352, 0.4975, 0.0156], ["N", 0.5012, 0.8302, 0.0136], ["N", 0.5027, 0.3378, 0.0113], ["N", 0.6708, 0.6713, 0.0157], ["N", 0.8383, 0.007, 0.0138], ["N", 0.6661, 0.164, 0.0145], ["N", 0.8335, 0.4999, 0.016], ["N", 0.0037, 0.8367, 0.0138], ["N", 0.9975, 0.3304, 0.0112], ["Ga", 0.1665, 0.6666, 0.0576], ["Ga", 0.3335, 0.0003, 0.0576], ["Ga", 0.1669, 0.1658, 0.0573], ["Ga", 0.3344, 0.4997, 0.0575], ["Ga", 0.5003, 0.8326, 0.057], ["Ga", 0.5006, 0.3352, 0.0557], ["Ga", 0.6663, 0.6667, 0.0575], ["Ga", 0.8343, 0.0019, 0.0567], ["Ga", 0.6675, 0.1668, 0.0571], ["Ga", 0.8332, 0.5001, 0.0578], ["Ga", 0.0003, 0.8339, 0.0571], ["Ga", 0.9986, 0.332, 0.0559], ["N", 0.0, 0.5, 0.0713], ["N", 0.1667, 0.8333, 0.0713], ["N", 0.0, 0.0, 0.0713], ["N", 0.1667, 0.3333, 0.0713], ["N", 0.3333, 0.6667, 0.0713], ["N", 0.3333, 0.1667, 0.0713], ["N", 0.5, 0.5, 0.0713], ["N", 0.6667, 0.8333, 0.0713], ["N", 0.5, 0.0, 0.0713], ["N", 0.6667, 0.3333, 0.0713], ["N", 0.8333, 0.6667, 0.0713], ["N", 0.8333, 0.1667, 0.0713], ["Ga", 0.0, 0.5, 0.1143], ["Ga", 0.1667, 0.8333, 0.1143], ["Ga", 0.0, 0.0, 0.1143], ["Ga", 0.1667, 0.3333, 0.1143], ["Ga", 0.3333, 0.6667, 0.1143], ["Ga", 0.3333, 0.1667, 0.1143], ["Ga", 0.5, 0.5, 0.1143], ["Ga", 0.6667, 0.8333, 0.1143], ["Ga", 0.5, 0.0, 0.1143], ["Ga", 0.6667, 0.3333, 0.1143], ["Ga", 0.8333, 0.6667, 0.1143], ["Ga", 0.8333, 0.1667, 0.1143], ["N", 0.1667, 0.6667, 0.1284], ["N", 0.3333, 1.0, 0.1284], ["N", 0.1667, 0.1667, 0.1284], ["N", 0.3333, 0.5, 0.1284], ["N", 0.5, 0.8333, 0.1284], ["N", 0.5, 0.3333, 0.1284], ["N", 0.6667, 0.6667, 0.1284], ["N", 0.8333, 1.0, 0.1284], ["N", 0.6667, 0.1667, 0.1284], ["N", 0.8333, 0.5, 0.1284], ["N", 0.0, 0.8333, 0.1284], ["N", 1.0, 0.3333, 0.1284], ["Ga", 0.1667, 0.6667, 0.1715], ["Ga", 0.3333, 1.0, 0.1715], ["Ga", 0.1667, 0.1667, 0.1715], ["Ga", 0.3333, 0.5, 0.1715], ["Ga", 0.5, 0.8333, 0.1715], ["Ga", 0.5, 0.3333, 0.1715], ["Ga", 0.6667, 0.6667, 0.1715], ["Ga", 0.8333, 1.0, 0.1715], ["Ga", 0.6667, 0.1667, 0.1715], ["Ga", 0.8333, 0.5, 0.1715], ["Ga", 0.0, 0.8333, 0.1715], ["Ga", 1.0, 0.3333, 0.1715], ["N", 0.0, 0.5, 0.1856], ["N", 0.1667, 0.8333, 0.1856], ["N", 0.0, 0.0, 0.1856], ["N", 0.1667, 0.3333, 0.1856], ["N", 0.3333, 0.6667, 0.1856], ["N", 0.3333, 0.1667, 0.1856], ["N", 0.5, 0.5, 0.1856], ["N", 0.6667, 0.8333, 0.1856], ["N", 0.5, 0.0, 0.1856], ["N", 0.6667, 0.3333, 0.1856], ["N", 0.8333, 0.6667, 0.1856], ["N", 0.8333, 0.1667, 0.1856], ["Ga", 0.0, 0.5, 0.2287], ["Ga", 0.1667, 0.8333, 0.2287], ["Ga", 0.0, 0.0, 0.2287], ["Ga", 0.1667, 0.3333, 0.2287], ["Ga", 0.3333, 0.6667, 0.2287], ["Ga", 0.3333, 0.1667, 0.2287], ["Ga", 0.5, 0.5, 0.2287], ["Ga", 0.6667, 0.8333, 0.2287], ["Ga", 0.5, 0.0, 0.2287], ["Ga", 0.6667, 0.3333, 0.2287], ["Ga", 0.8333, 0.6667, 0.2287], ["Ga", 0.8333, 0.1667, 0.2287], ["N", 0.1667, 0.6667, 0.2428], ["N", 0.3333, 1.0, 0.2428], ["N", 0.1667, 0.1667, 0.2428], ["N", 0.3333, 0.5, 0.2428], ["N", 0.5, 0.8333, 0.2428], ["N", 0.5, 0.3333, 0.2428], ["N", 0.6667, 0.6667, 0.2428], ["N", 0.8333, 1.0, 0.2428], ["N", 0.6667, 0.1667, 0.2428], ["N", 0.8333, 0.5, 0.2428], ["N", 0.0, 0.8333, 0.2428], ["N", 1.0, 0.3333, 0.2428], ["H", 0.3333, 1.0, 0.2652], ["H", 0.1667, 0.1667, 0.2652], ["H", 0.3333, 0.5, 0.2652], ["H", 0.5, 0.8333, 0.2652], ["H", 0.6667, 0.6667, 0.2652], ["H", 0.6667, 0.1667, 0.2652], ["H", 0.8333, 0.5, 0.2652], ["H", 0.0, 0.8333, 0.2652], ["H", 1.0, 0.3333, 0.2652], ["O", 0.2546, 0.1223, 0.714], ["Al", 0.6618, 0.8038, 0.722], ["Al", 0.1476, 0.4255, 0.7914], ["Al", 0.2626, 0.236, 0.7813], ["N", 0.3584, 0.17, 0.8022], ["O", 0.1039, 0.3851, 0.8658], ["O", 0.9612, 0.3383, 0.9141], ["O", 0.8136, 0.2174, 0.7505], ["Al", 0.4969, 0.0924, 0.8804], ["Al", 0.4577, 0.7063, 0.7775], ["O", 0.9511, 0.5785, 0.7644], ["O", 0.9909, 0.5417, 0.9606], ["N", 0.0902, 0.8861, 0.8111], ["O", 0.1836, 0.8676, 0.6615], ["B", 0.722, 0.1107, 0.8494], ["Al", 0.493, 0.336, 0.6683], ["O", 0.9156, 0.7926, 0.7664], ["O", 0.5517, 0.6465, 0.7027], ["N", 0.5036, 0.5802, 0.9591], ["B", 0.9277, 0.8051, 0.7098], ["O", 0.6886, 0.6682, 0.8079], ["O", 0.463, 0.3683, 0.909], ["O", 0.9766, 0.3009, 0.6983], ["O", 0.5894, 0.1182, 0.7907], ["Al", 0.0586, 0.7506, 0.7806], ["O", 0.5589, 0.3874, 0.82], ["Al", 0.7326, 0.6868, 0.7696], ["N", 0.7137, 0.8456, 0.8588], ["O", 0.7165, 0.8782, 0.9612], ["Al", 0.3371, 0.9833, 0.9436], ["O", 0.1142, 0.0779, 0.7611], ["N", 0.5503, 0.839, 0.9146], ["Al", 0.4765, 0.5006, 0.7314], ["O", 0.8993, 0.0585, 0.9068], ["Al", 0.7873, 0.2236, 0.792], ["O", 0.4028, 0.815, 0.7585], ["Al", 0.9247, 0.4972, 0.8017], ["N", 0.5748, 0.013, 0.8558], ["O", 0.808, 0.4192, 0.7114], ["O", 0.8217, 0.6594, 0.9626], ["O", 0.7764, 0.1406, 0.9551], ["B", 0.3376, 0.3002, 0.8952], ["O", 0.0592, 0.924, 0.7132], ["O", 0.2162, 0.3222, 0.9624], ["O", 0.2175, 0.1996, 0.9078], ["O", 0.6585, 0.3548, 0.6577], ["Al", 0.5057, 0.9819, 0.6968], ["Al", 0.1739, 0.2944, 0.8474], ["O", 0.0291, 0.1364, 0.8572], ["O", 0.1382, 0.3384, 0.6586], ["O", 0.725, 0.3481, 0.9619], ["Al", 0.7816, 0.2788, 0.9286], ["O", 0.5519, 0.9913, 0.658], ["O", 0.8732, 0.5909, 0.8287], ["O", 0.119, 0.3622, 0.7561], ["O", 0.2994, 0.595, 0.8014], ["Al", 0.6948, 0.9664, 0.6682], ["Al", 0.0176, 0.7556, 0.8409], ["Al", 0.7011, 0.8284, 0.8188], ["O", 0.0982, 0.6449, 0.8071], ["O", 0.8493, 0.112, 0.6569], ["O", 0.0567, 0.0494, 0.6603], ["O", 0.3879, 0.5977, 0.7441], ["Al", 0.2624, 0.7119, 0.827], ["Al", 0.089, 0.4596, 0.6789], ["O", 0.1968, 0.8278, 0.9596], ["Al", 0.6934, 0.263, 0.7312], ["Al", 0.8628, 0.9446, 0.935], ["Al", 0.8211, 0.5019, 0.6755], ["Al", 0.4283, 0.2463, 0.8419], ["Al", 0.1892, 0.0238, 0.679], ["O", 0.2663, 0.6362, 0.6578], ["O", 0.1975, 0.3089, 0.8087], ["O", 0.0313, 0.1291, 0.7167], ["Al", 0.1952, 0.724, 0.6792], ["O", 0.9723, 0.3641, 0.8028], ["O", 0.3504, 0.0637, 0.8541], ["O", 0.6518, 0.7909, 0.7602], ["O", 0.0174, 0.0233, 0.9579], ["O", 0.2102, 0.8411, 0.7593], ["O", 0.2777, 0.4794, 0.9109], ["Al", 0.9644, 0.5657, 0.7269], ["O", 0.2651, 0.605, 0.9635], ["O", 0.3479, 0.9503, 0.9056], ["O", 0.8147, 0.8214, 0.7062], ["N", 0.3493, 0.8841, 0.806], ["O", 0.7756, 0.4449, 0.9127], ["O", 0.3741, 0.7417, 0.8615], ["Al", 0.6964, 0.5427, 0.8312], ["Al", 0.2731, 0.7857, 0.886], ["Al", 0.127, 0.4711, 0.8994], ["O", 0.5035, 0.4919, 0.6532], ["O", 0.3044, 0.1152, 0.9588], ["O", 0.6202, 0.1401, 0.9132], ["Al", 0.3037, 0.69, 0.7292], ["O", 0.6332, 0.5477, 0.749], ["O", 0.6448, 0.9424, 0.7055], ["Al", 0.7672, 0.7407, 0.8807], ["O", 0.1597, 0.754, 0.8569], ["B", 0.3216, 0.8556, 0.7749], ["O", 0.926, 0.6809, 0.7062], ["O", 0.351, 0.8289, 0.7019], ["Al", 0.6383, 0.6505, 0.6704], ["O", 0.7565, 0.0948, 0.8204], ["O", 0.3471, 0.1698, 0.6578], ["O", 0.5446, 0.1439, 0.7088], ["O", 0.9394, 0.8263, 0.8651], ["O", 0.3615, 0.3344, 0.7515], ["O", 0.7826, 0.6316, 0.6581], ["O", 0.4875, 0.3773, 0.7041], ["N", 0.1318, 0.5917, 0.7109], ["Al", 0.6051, 0.7335, 0.9367], ["Al", 0.5416, 0.978, 0.8147], ["Al", 0.9113, 0.9651, 0.8516], ["O", 0.7682, 0.771, 0.9179], ["Al", 0.9825, 0.2543, 0.7347], ["O", 0.1596, 0.6444, 0.9094], ["Al", 0.425, 0.2391, 0.7296], ["O", 0.8135, 0.2056, 0.8675], ["O", 0.6688, 0.8096, 0.6532], ["O", 0.5648, 0.2711, 0.8692], ["Al", 0.157, 0.66, 0.9476], ["Al", 0.0145, 0.1789, 0.6781], ["O", 0.4828, 0.9897, 0.9612], ["N", 0.9849, 0.5264, 0.6591], ["Al", 0.5578, 0.8508, 0.8744], ["O", 0.8801, 0.9512, 0.8115], ["Al", 0.3264, 0.4948, 0.9463], ["Al", 0.6152, 0.0019, 0.9357], ["Al", 0.1823, 0.1651, 0.9445], ["Al", 0.0008, 0.9472, 0.7875], ["Al", 0.8255, 0.521, 0.948], ["Al", 0.2779, 0.9956, 0.8188], ["O", 0.567, 0.2765, 0.7525], ["O", 0.7519, 0.3642, 0.7955], ["O", 0.6786, 0.564, 0.8699], ["O", 0.3309, 0.3123, 0.8632], ["Al", 0.6246, 0.4127, 0.8929], ["B", 0.1112, 0.0652, 0.7281], ["Al", 0.5601, 0.2671, 0.7912], ["Al", 0.9538, 0.2106, 0.8855], ["O", 0.5519, 0.8238, 0.807]]}, "definitions": "The barrier for holes is the channel's valence edge less the insulator's, and that for electrons is the insulator's conduction edge less the channel's. By our own rule, the glass's valence edge passes over one filled level for every 20 anions, which in oxides usually puts it 0.2 to 0.7 eV under the highest, and with nitrogen can put it further. Its conduction edge passes over up to as many empty levels that are spread over fewer than ten atoms.", "run_times": ["r²SCAN and HSE06 on the channel's crystal (4 atoms): 11 s on 16 vCPUs (Intel Xeon).", "melt, quench and vibrations of the glass with PET-MAD, 6 runs (124 atoms): 2,719 to 2,850 s each on 4 vCPUs (AMD EPYC).", "r²SCAN relaxation of the glass in the DFT code, 6 runs (124 atoms): 124 to 385 s each on 16 vCPUs (AMD EPYC, Intel Xeon).", "levels of the glass in the DFT code, once with HSE06 and twice with dielectric-dependent PBE0, 6 runs (124 atoms): 213 to 291 s each on 16 vCPUs (Intel Xeon).", "melt and quench of the insulator on the channel with PET-MAD, 10 runs (310 atoms): 1,317 to 3,810 s each on 16 vCPUs (AMD EPYC, Intel Xeon).", "r²SCAN relaxation of the stack in the DFT code, 10 runs (400 atoms): 269 to 1,374 s each on 16 vCPUs (AMD EPYC, Intel Xeon)."]}